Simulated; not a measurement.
{"what": "The passage of one Pt atom through monolayer GaSe with no defect.", "series": ["Metals through monolayer GaSe with no defect (the metal changes)", "Pt through openings in monolayer GaSe (the opening changes)", "Pt through sheets with no defect (the sheet changes)"], "method": "Plane-wave PAW DFT in our DFT code, with a smooth cutoff about 570 eV, Gaussian smearing of 0.01 eV, a dipole correction and a search for lower electronic states at each minimum and top. Structures, and every value that names no other method, are from r²SCAN+rVV10 on Γ alone, at its own lattice constant. The values of HSE06+rVV10, rev-vdW-DF2, RPBE are single points at those structures, and not their own minima or saddles. HSE06's rVV10 has our DFT code's own fitted damping. RPBE has no dispersion. Each value under energies includes the change that r²SCAN+rVV10 gave on a Γ-centred 3×3 k-mesh. The periodic cell is neutral, with one guest, and the sheet free-standing, with no substrate, metal film or field. Energies are static, with no zero-point or thermal terms, and with collinear spin and no spin–orbit coupling.", "search": "The learned potential PET-MAD-S 1.6 proposed the structures: it dropped the atom on up to ten spots of each face (or of one, where they're alike) and put it at 16 random places in the sheet, all within 2.8 Å of the cell's middle, and relaxed 4 ways through, of which 2 had their minima relaxed in DFT. The minima and tops given here were then relaxed in r²SCAN+rVV10, with every atom free and the cell fixed, the tops by a climbing elastic band. The atom was also dropped on any of the usual sites that those lacked in r²SCAN+rVV10 itself. The path is the lowest over all those hops, which may be joined through copies by symmetry. Hops that looked far lower than the highest weren't climbed. No path was tried on which the atom stays behind in place of one of the sheet's, so a lower route may exist. The landings and the path were chosen on the coarser k-mesh. In choosing the deepest minimum, one more within 0.15 eV of the lowest was also compared on the finer one.", "lab_check": "The barriers are unchecked, as we found no measured one for a metal's passage through a known opening. Against related measurements, mostly on supported sheets or bulk crystals, r²SCAN+rVV10 missed two of our marks. Taking a top under the free atom's energy plus 0.3 eV as passable, it gave 4 of 5 reported outcomes (3 of them inferred with DFT's help), but not the only one that was blocked, Au at bilayer silica. For K on graphene it gave a binding 46% (0.46 eV) stronger, and a height just over 7% lower, than those on graphite, against marks of 25% and 7%. It met our marks on 6 bond lengths in graphene's holes (1.2% off on average; 4 are EXAFS fits of N-doped carbon powders) and on adatoms' sites and magnetism (5 of 6 right, but not Co's site).", "known_errors": "The search can miss a lower path or minimum. A second one, with other random starts and twice the effort, moved 5 of 58 random cases' barriers by over 0.1 eV: one down by 0.4 eV (53%), and four up by 8 to 14%. Another learned potential led DFT to a barrier over 0.1 eV lower in 2 of 27 (by 4 to 5%), and to such a deeper minimum in 1 of 28 (by 7% of its binding). Cells about twice as large moved 10 barriers by 0.05 eV on average (1.5% of their mean, but 45% of the smallest), and their binding energies by up to 7%, though the cases that depend most on the k-mesh weren't among them. In 4 cases VASP, on the same structures, differed by up to 0.02 eV in the barrier (at most 8%) and up to 0.13 eV in the binding energy (29% of that one).", "definitions": "A minimum counts if the guest has pulled none of the sheet's atoms from its place, or else only where no other was found. A landing is the lowest such one that an atom dropped from that side relaxed into, which can lie within the sheet, or at which the proposed paths stopped at over 2.9 Å from the middle on that side, if the way from there has the same top. A barrier is the path's top over that landing, so it leaves out the energy to get away again afterwards. The binding energy is the free atom's and the empty sheet's, less that of the deepest minimum that counts, which needn't lie on the path. A height is over the sheet's middle plane, as that lies about the atom. The solid metal is fcc Pt. An atom is out of its place if it has lost over half of its bonds or, except at a landing, if the guest has taken its site. Such exchanges weren't searched for, and can lie much deeper.", "empty_sheet": {"cell": "Ga32Se32", "unstrained_lattice_constant_A": 3.751, "faces_are_alike": true, "widest_straight_channel_radius_to_the_nuclei_A": 2.17, "cell_moment_muB": {"r²SCAN+rVV10": 0.0, "HSE06+rVV10": 0.0, "rev-vdW-DF2": 0.0, "RPBE": 0.0}, "highest_filled_and_lowest_empty_level_from_the_upper_vacuum_eV": {"r²SCAN+rVV10": [-6.15, -3.47], "HSE06+rVV10": [-6.45, -3.37]}}, "free_atom_moment_muB": {"r²SCAN+rVV10": 2.0, "HSE06+rVV10": 2.0, "rev-vdW-DF2": 2.0, "RPBE": 2.0}, "outcome": "A trap lies on the path, out of which the atom has to climb about 2.0 eV in r²SCAN+rVV10, more than the barrier from above.", "energies": {"barrier_from_above_eV": {"r²SCAN+rVV10": 0.6, "HSE06+rVV10": 0.59, "rev-vdW-DF2": 0.48, "RPBE": 0.49}, "binding_energy_eV": {"r²SCAN+rVV10": 5.44, "HSE06+rVV10": 5.28, "rev-vdW-DF2": 5.27, "RPBE": 4.43}, "top_over_the_free_atom_eV": {"r²SCAN+rVV10": -3.33, "HSE06+rVV10": -3.12, "rev-vdW-DF2": -3.36, "RPBE": -2.36}, "top_over_the_deepest_minimum_eV": {"r²SCAN+rVV10": 2.11, "HSE06+rVV10": 2.16, "rev-vdW-DF2": 1.91, "RPBE": 2.07}, "deepest_minimum_over_the_solid_metal_eV": {"r²SCAN+rVV10": 0.67}, "top_over_the_solid_metal_eV": {"r²SCAN+rVV10": 2.78}}, "agreement": {"barrier_from_above": "The 4 functionals span 0.12 eV (20% of r²SCAN+rVV10's value), and agree on the sign.", "binding_energy": "The 4 functionals span 1.01 eV (19% of r²SCAN+rVV10's value), and agree on the sign.", "top_over_the_free_atom": "The 4 functionals span 1.00 eV (30% of r²SCAN+rVV10's value), and agree on the sign."}, "landing_from_above": {"height_A": 2.16, "nearest_neighbours_A": {"Ga": [2.32, 2.62, 2.62], "Se": [2.41, 2.41]}, "guest_hirshfeld_moment_muB": 0.0, "guest_bader_charge_e": -0.45, "sheet_bonds_opened": ["Ga–Se from 2.46 to 3.26 Å", "Ga–Se from 2.46 to 3.26 Å"], "largest_move_of_a_sheet_atom_A": 0.6, "cell_moment_muB": {"r²SCAN+rVV10": 0.0, "HSE06+rVV10": 0.0, "rev-vdW-DF2": 0.0, "RPBE": 0.0}, "highest_filled_and_lowest_empty_level_from_the_upper_vacuum_eV": {"r²SCAN+rVV10": [-5.76, -3.88], "HSE06+rVV10": [-6.11, -3.8]}}, "deepest_minimum": {"height_A": 0.32, "nearest_neighbours_A": {"Ga": [2.43, 2.44, 2.44, 2.51, 2.51, 2.51], "Se": [2.76]}, "guest_hirshfeld_moment_muB": 0.0, "guest_bader_charge_e": -1.17, "sheet_bonds_opened": ["Ga–Ga from 2.43 to 2.98 Å", "Ga–Ga from 2.43 to 2.98 Å", "Ga–Ga from 2.43 to 2.98 Å"], "largest_move_of_a_sheet_atom_A": 0.87, "cell_moment_muB": {"r²SCAN+rVV10": 0.0, "HSE06+rVV10": 0.0, "rev-vdW-DF2": 0.0, "RPBE": 0.0}, "highest_filled_and_lowest_empty_level_from_the_upper_vacuum_eV": {"r²SCAN+rVV10": [-5.84, -3.81], "HSE06+rVV10": [-6.12, -3.66]}}, "top_of_the_path": {"height_A": 1.47, "nearest_neighbours_A": {"Ga": [2.42, 2.42, 2.42], "Se": [2.52, 2.67, 2.67]}, "guest_hirshfeld_moment_muB": 0.0, "guest_bader_charge_e": -0.51, "sheet_bonds_opened": ["Ga–Se from 2.46 to 3.25 Å", "Ga–Se from 2.46 to 3.25 Å"], "largest_move_of_a_sheet_atom_A": 0.67, "cell_moment_muB": {"r²SCAN+rVV10": 0.0, "HSE06+rVV10": 0.0, "rev-vdW-DF2": 0.0, "RPBE": 0.0}, "highest_filled_and_lowest_empty_level_from_the_upper_vacuum_eV": {"r²SCAN+rVV10": [-5.63, -4.3], "HSE06+rVV10": [-5.9, -4.15]}, "energy_of_bending_the_sheet_alone_eV": 2.6}, "path": {"about": "From above to below, in r²SCAN+rVV10, without the finer mesh. Energies count from the landing from above, and the images' include the smearing's entropy.", "steps": [{"minimum_eV": 0.0, "height_A": 2.16, "nearest_neighbours_A": {"Ga": [2.32, 2.62, 2.62], "Se": [2.41, 2.41]}}, {"hop": "climbed", "top_eV": 0.55, "images_height_A": [2.16, 2.16, 1.47, 1.15, 0.64, 0.36, 0.01], "images_eV": [0.0, 0.0, 0.55, 0.18, -0.02, -1.08, -1.42], "images_cell_moment_muB": [0, 0, 0, 0, 0, 0, 0]}, {"minimum_eV": -1.42, "height_A": 0.01, "nearest_neighbours_A": {"Ga": [2.46, 2.46, 2.46, 2.46, 2.46, 2.46]}}, {"hop": "a copy of another by symmetry", "top_eV": 0.55, "images_height_A": [-0.01, -0.36, -0.64, -1.15, -1.47, -2.16, -2.16], "images_eV": [-1.42, -1.08, -0.02, 0.18, 0.55, 0.0, 0.0], "images_cell_moment_muB": [0, 0, 0, 0, 0, 0, 0]}, {"minimum_eV": 0.0, "height_A": -2.16, "nearest_neighbours_A": {"Ga": [2.32, 2.62, 2.62], "Se": [2.41, 2.41]}}]}, "structures": {"about": "Cartesian positions in Å, from r²SCAN+rVV10, of the guest and of 24 of the sheet's atoms about its way.", "cell": [[15.003, 0.0, 0.0], [-7.501, 12.993, 0.0], [0.0, 0.0, 19.0]], "empty": ["Ga 0.00 2.17 1.22", "Ga 0.00 2.17 -1.22", "Se 1.88 1.08 2.37", "Se 1.88 1.08 -2.37", "Se 0.00 4.33 2.37", "Se 0.00 4.33 -2.37", "Ga 1.88 -1.08 1.22", "Ga 1.88 -1.08 -1.22", "Se 3.75 -2.17 2.37", "Se 3.75 -2.17 -2.37", "Ga 3.75 2.17 1.22", "Ga 3.75 2.17 -1.22", "Se -3.75 -2.17 2.37", "Se -3.75 -2.17 -2.37", "Ga -3.75 2.17 1.22", "Ga -3.75 2.17 -1.22", "Se -1.88 1.08 2.37", "Se -1.88 1.08 -2.37", "Ga 0.00 -4.33 1.22", "Ga 0.00 -4.33 -1.22", "Ga -1.88 -1.08 1.22", "Ga -1.88 -1.08 -1.22", "Se 0.00 -2.17 2.37", "Se 0.00 -2.17 -2.37"], "landing_from_above": ["Pt 0.00 0.49 2.25", "Ga 0.00 2.48 1.05", "Ga 0.00 2.28 -1.37", "Se 2.31 0.95 2.76", "Se 1.86 1.06 -2.35", "Se 0.00 4.44 2.40", "Se 0.00 4.41 -2.54", "Ga 1.86 -1.11 1.34", "Ga 1.87 -1.09 -1.11", "Se 3.78 -2.24 2.38", "Se 3.72 -2.14 -2.34", "Ga 3.75 2.15 1.22", "Ga 3.73 2.16 -1.21", "Se -3.78 -2.24 2.38", "Se -3.72 -2.14 -2.34", "Ga -3.75 2.15 1.22", "Ga -3.73 2.16 -1.21", "Se -2.31 0.95 2.76", "Se -1.86 1.06 -2.35", "Ga 0.00 -4.39 1.21", "Ga 0.00 -4.34 -1.22", "Ga -1.86 -1.11 1.34", "Ga -1.87 -1.09 -1.11", "Se 0.00 -2.34 2.55", "Se 0.00 -2.15 -2.30"], "deepest_minimum": ["Pt 0.00 -2.17 0.21", "Ga 0.00 2.16 1.21", "Ga 0.00 2.15 -1.21", "Se 1.89 1.11 2.40", "Se 1.86 1.06 -2.36", "Se 0.00 4.33 2.38", "Se 0.00 4.32 -2.36", "Ga 1.80 -1.12 1.47", "Ga 1.58 -1.25 -1.51", "Se 3.78 -2.17 2.40", "Se 3.72 -2.16 -2.36", "Ga 3.77 2.16 1.21", "Ga 3.75 2.14 -1.21", "Se -3.78 -2.17 2.40", "Se -3.72 -2.16 -2.36", "Ga -3.77 2.16 1.21", "Ga -3.75 2.14 -1.21", "Se -1.89 1.11 2.40", "Se -1.86 1.06 -2.36", "Ga 0.00 -4.25 1.47", "Ga 0.00 -4.00 -1.51", "Ga -1.80 -1.12 1.46", "Ga -1.58 -1.25 -1.50", "Se 0.00 -2.17 2.96", "Se 0.00 -2.17 -3.25"], "top_of_the_path": ["Pt -0.06 -0.03 1.54", "Ga 0.18 2.30 0.94", "Ga 0.12 2.31 -1.48", "Se 1.99 1.15 2.41", "Se 1.94 1.12 -2.64", "Se -0.04 4.25 2.32", "Se 0.01 4.46 -2.61", "Ga 2.08 -0.99 0.94", "Ga 2.06 -1.05 -1.48", "Se 3.66 -2.16 2.32", "Se 3.87 -2.22 -2.61", "Ga 3.75 2.16 1.01", "Ga 3.78 2.18 -1.42", "Se -4.07 -2.35 2.51", "Se -3.55 -2.05 -2.02", "Ga -3.72 2.08 1.36", "Ga -3.68 2.15 -1.09", "Se -2.13 1.03 2.84", "Se -1.82 1.06 -2.26", "Ga -0.06 -4.26 1.36", "Ga 0.02 -4.26 -1.09", "Ga -2.14 -1.24 1.81", "Ga -1.58 -0.91 -0.76", "Se -0.17 -2.36 2.84", "Se 0.01 -2.11 -2.26"]}, "run_times": ["relaxation with r²SCAN+rVV10 in our DFT code (4 atoms): 10 s on 8 vCPUs (AMD EPYC).", "starting structures, relaxed by the learned potential PET-MAD-S 1.6 (64 atoms): 26 s on 4 vCPUs (AMD EPYC).", "r²SCAN+rVV10 relaxations in our DFT code, with searches for lower electronic states, 12 runs (64 to 65 atoms): 45 to 326 s each on 16 vCPUs (AMD EPYC, Intel Xeon).", "a search for resting places and paths, by the learned potential PET-MAD-S 1.6 (65 atoms): 416 s on 8 vCPUs (AMD EPYC).", "r²SCAN+rVV10 climbing elastic band in our DFT code, with a search for lower electronic states at its top, 2 runs (65 atoms): 492 to 867 s each on 16 vCPUs (AMD EPYC, Intel Xeon).", "single points in our DFT code, with searches for lower electronic states, by r²SCAN+rVV10, rev-vdW-DF2, RPBE, 6 runs (1 to 65 atoms): 229 to 806 s each on 16 vCPUs (AMD EPYC, Intel Xeon, Intel Xeon 6975P-C).", "HSE06+rVV10 single point in our DFT code, started from r²SCAN+rVV10's, with searches for lower electronic states, 5 runs (1 to 65 atoms): 30 to 45 s each on one H200.", "single points in our DFT code, with searches for lower electronic states, by r²SCAN+rVV10 (64 atoms): 44 s on 16 vCPUs (AMD EPYC).", "r²SCAN+rVV10 relaxation of the solid metal in our DFT code (1 atoms): 10 s on 8 vCPUs (AMD EPYC)."]}